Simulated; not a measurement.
{"formula": "Ir2MoAl", "space_group": "P4/mmm", "property": "Mössbauer parameters", "of": {"nucleus": "193Ir"}, "method": {"name": "r²SCAN", "program": "dft", "known_error": "These runs use's own PAW data, which differ from the ground state's."}, "notes": ["Spin–orbit coupling is left out, which can move the gradients at and beside Ir. In our tests it moved some heavy elements' by next to nothing, and Bi's in Bi₂Se₃ by over half."], "values": {"sites": {"Ir": {"isomer_shift_mm_per_s": 0.49, "quadrupole_splitting_mm_per_s": 1.82, "Vzz_1e21_V_per_m2": 11.8, "asymmetry": 0, "Vzz_axis": "along c"}}}, "structure": {"cell": {"a": 2.837, "c": 7.002}, "sites": [["Ir", "2g", 0, 0, 0.268], ["Mo", "1c", 0.5, 0.5, 0], ["Al", "1d", 0.5, 0.5, 0.5]], "relaxed_in": "r²SCAN", "starting_structure": "a calculated one from the Alexandria database"}, "ground_state": {"method": "r²SCAN", "program": "dft", "energy_above_hull_meV_per_atom": 11, "magnetic_order": "none"}, "notes_on_the_results": {"notes": ["The parameters are for atoms at rest. Velocities are for the γ ray of 73 keV. The splitting has the sign of eQVzz, for the ground level's tabulated quadrupole moment Q of +751 mb (Stone, IAEA, INDC(NDS)-0833, 2021).", "By Löwdin's projections in the DFT code, Ir's d orbitals hold 8.02 electrons, and dxy + dx²−y² − (dxz + dyz)/2 − dz² is −0.02, with z along the axis of Vzz. These counts move charge from anions to cations, so they compare only between sites with like neighbours, and to about 0.03 electron. A positive imbalance makes Vzz more positive, but uneven p orbitals, which aren't counted, often outweigh it.", "The isomer shift is against Ir metal, from the density at the nucleus by a straight line that is fitted to the measured shifts of 7 sites. So few sites make the known error itself unsure, and five of them are complex ions, which we calculated in salts of our own choice."]}, "run_times": {"this_property": ["r²SCAN single point with electric field gradients (4 atoms, 17,248 k-points): 92 s on 4 vCPUs (Intel Xeon).", "r²SCAN single point with electric field gradients on a coarser k-mesh as a check (4 atoms, 7,056 k-points): 46 s on 4 vCPUs (Intel Xeon).", "r²SCAN single point (4 atoms, 3,888 k-points): 16 s on 4 vCPUs (AMD EPYC).", "Together these used 10 vCPU-minutes."]}}